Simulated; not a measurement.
{"formula": "C11H10O2", "space_group": "P2_1", "property": "Bader charges", "method": {"name": "r²SCAN+rVV10, with Bader's analysis of the density", "program": "our DFT code", "known_error": "In our tests on over 100 crystals, our DFT code's and VASP's mean charges of an element differed by 0.01 e in the median, and by about 0.3 e at most, in perchlorates, where our DFT code's match a calculation with all the electrons."}, "notes": ["Sites are numbered by element in the order of the structure's list, and are given only where an element's atoms differ by 0.05 e or more.", "A Bader charge is not an oxidation state: in a salt it's usually smaller, and in an alloy it also counts how the atoms share the space.", "Our own script averages the atoms' charges, and gives any maximum of the density on a bond between two like atoms of a non-metal or metalloid to those atoms.", "The remaining notes are on the crystal's structure and ground state.", "In a crystal of molecules, the gap in r²SCAN+rVV10 was typically 35 to 45% narrower than by G₀W₀ in our tests."], "structure": {"cell": {"a": 8.434, "b": 4.748, "c": 10.201, "beta": 97}, "sites": [["C", "2a", 0.0499, 0, 0.2301], ["C", "2a", 0.0731, 0.8367, 0.1228], ["C", "2a", 0.1501, 0.3645, 0.3941], ["C", "2a", 0.1689, 0.1953, 0.2833], ["C", "2a", 0.1996, 0.2833, 0.7523], ["C", "2a", 0.2146, 0.8628, 0.0633], ["C", "2a", 0.2668, 0.5532, 0.4417], ["C", "2a", 0.3127, 0.2181, 0.2233], ["C", "2a", 0.3317, 0.0477, 0.1123], ["C", "2a", 0.4088, 0.5745, 0.383], ["C", "2a", 0.432, 0.408, 0.2769], ["H", "2a", 0.0156, 0.1863, 0.9181], ["H", "2a", 0.0421, 0.3455, 0.4412], ["H", "2a", 0.1501, 0.0703, 0.7399], ["H", "2a", 0.2302, 0.7337, 0.978], ["H", "2a", 0.245, 0.3168, 0.8561], ["H", "2a", 0.2498, 0.6855, 0.5256], ["H", "2a", 0.2962, 0.3102, 0.6919], ["H", "2a", 0.4578, 0.9203, 0.7674], ["H", "2a", 0.5003, 0.7212, 0.4236], ["H", "2a", 0.4907, 0.9009, 0.009], ["O", "2a", 0.0832, 0.4888, 0.7068], ["O", "2a", 0.4721, 0.0755, 0.0571]], "relaxed_in": "r²SCAN+rVV10", "starting_structure": "a measured one from the Crystallography Open Database"}, "values": {"mean_charges_e": {"C": 0.12, "H": 0.11, "O": -1.2}, "charges_of_unlike_sites_e": {"C1": 0.5, "C2": -0.01, "C3": -0.03, "C4": 0.01, "C5": 0.46, "C6": -0.01, "C7": -0.04, "C8": 0.01, "C9": 0.47, "C10": -0.03, "C11": -0.04, "H1": 0.07, "H2": 0.07, "H3": 0.04, "H4": 0.05, "H5": 0.03, "H6": 0.05, "H7": 0.05, "H8": 0.04, "H9": 0.06, "H10": 0.64, "O1": -1.17, "O2": -1.23}, "mean_basin_volumes_Å3": {"C": 10.1, "H": 6.1, "O": 14.8}}, "ground_state": {"method": "r²SCAN+rVV10", "program": "our DFT code", "energy_above_hull_meV_per_atom": 188, "magnetic_order": "none"}, "notes_on_the_results": {"notes": ["The remaining notes are on the crystal's structure and ground state.", "Its volume ends 7% smaller than in the measured structure from which it began. The calculation leaves out thermal and zero-point expansion."]}, "run_times": {"this_property": ["Our DFT code, r²SCAN+rVV10 single point with Bader charges (46 atoms, 96 k-points): 31 s on 16 vCPUs (AMD EPYC)."]}}